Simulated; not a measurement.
{"formula": "Cs2MgZn3F12", "space_group": "R-3m", "property": "magnetocrystalline anisotropy and orbital moments", "method": {"name": "r²SCAN with spin–orbit coupling, by second variation with a local stand-in for r²SCAN's exchange–correlation kernel in the spins' response", "program": "dft", "known_error": "On 20 ferromagnetic metals in our tests, given their measured structures and orders, it had the measured easy direction for 15 and the anisotropy constant within a factor of two for 10, but another order can reverse its sign."}, "notes": ["These values belong to the calculated collinear order, which may well not be the real one, and another order would have others.", "The finest k-mesh has 1,000 points, with 152 empty bands and a smearing of 0.1 eV.", "An element's sites are numbered as they come in the structure.", "The remaining notes are on the crystal's structure and ground state.", "Without a U, r²SCAN can turn an insulating oxide or halide with moments into a metal.", "r²SCAN can give a metal moments that are too large, or that the real one lacks, and can choose the wrong order."], "structure": {"cell": {"a": 7.335, "c": 17.552}, "sites": [["Cs", "6c", 0, 0, 0.3745], ["Mg", "3a", 0, 0, 0], ["Zn", "9d", 0.5, 0, 0.5], ["F", "18h", 0.1289, 0.8711, 0.1883], ["F", "18h", 0.1309, 0.8691, 0.9393]], "relaxed_in": "r²SCAN", "starting_structure": "a calculated one from the Alexandria database"}, "values": {"anisotropy_constant_MJ_per_m3": null}, "ground_state": {"method": "r²SCAN", "program": "dft", "energy_above_hull_meV_per_atom": 5, "magnetic_order": "ferromagnetic"}, "notes_on_the_results": {"notes": ["None of the figures below is given as a value, since it is an oxide or a halide that comes out as a metal, which is often false and then spoils the anisotropy.", "Spin–orbit coupling is added to the collinear state by second variation. In r²SCAN the spin moments within atomic spheres are Zn 0.23, F1 0.12, F2 0.10 μB. The net spin moment gives μ₀M = 0.09 T.", "The easy axis comes out as c. Spins at right angles to it, along a, cost 0.0191 meV per magnetic atom more, so K = 0.0336 MJ/m³, to within about 0.0003 from the k-points and their smearing.", "Orbital moments within atomic spheres, in second variation, with the spins along c and then along a, and positive where parallel to the atom's spin: Zn 0.015 and 0.019 μB.", "The remaining notes are on the crystal's structure and ground state.", "The ground state's Fermi level lies about 0.5 eV below a gap of about 6.0 eV, with 2 holes between them for every 18 atoms."]}, "run_times": {"this_property": ["r²SCAN single point with force-theorem magnetic anisotropy, 2 runs (18 atoms, 5×5×5 k-mesh, spin-polarised): 39 s and 1.9 min (10×10×10 k-mesh for the non-self-consistent bands) on 16 vCPUs (Intel Xeon).", "pymatgen, Ewald sums of magnetic dipoles: 1 s on 4 vCPUs (Intel Xeon).", "Together these used 40 vCPU-minutes."]}}